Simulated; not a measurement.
{"material": "Im-3m Cr(110) on C2/m As₂Te₃(001)", "family": "metals on semiconductors and insulators", "design": {"substrate": "As2Te3", "film": "Cr", "fit": 1}, "method": "One abrupt interface between two stoichiometric slabs in vacuum, at 0 K, with the film strained to the substrate. Indices are on the axes of each space group's standard setting. Each crystal was relaxed beforehand in r²SCAN+rVV10 in VASP. The learned potential PET-MAD ranked its faces and endings, and with D3 chose the arrangement, and but for magnetic metals and some other magnets set the film's thinning and inner displacements and each slab's far face, which DFT holds as they are. r²SCAN+rVV10 in our DFT code (PAW, 480 eV, dipole correction) relaxed up to 6 Å on each side of the interface, and the same atoms of each slab alone, for up to three pairs of endings. The values are those of the pair with the highest work of separation less the cost of its two cuts, which is the potential's less what the bare slabs gain in DFT. Band edges are those of the unstrained bulk crystals in HSE06, plus any spin–orbit shift from r²SCAN in VASP, lined up by the atoms' potentials in each slab's middle, and followed to the interface along any field there.", "check_against_measurements": {"summary": "The barriers were compared with published measurements on 249 pairs, whatever face was measured and with a pair's two barriers related by its measured gap, and were 0.45 eV off for electrons and 0.53 for holes (root mean square), with the largest misses on wide gaps. Their differences between two substrates under one metal beat predicting none, though for electrons only narrowly without the gaps of over 5 eV, but those between two metals on one substrate didn't: they were 0.44 eV off against 0.38, though 70% of those measured at 0.2 eV or more had the right sign. The works were compared with those of 62 pairs, mostly from liquid drops on ceramics or glass and then raised by 28% (the median by which the solid metals' calculated surface energies exceed their liquids' measured surface tensions), and were 0.76 J/m² too high on average, most of all on nitrides, SiC and diamond, and their differences were worse than predicting none (1.04 against 0.54 J/m²). The dipole is unchecked. Where two metals' barriers were calculated to differ by 0.65 eV or more, the measured difference was typically a third of that, so a ranking of metals is the calculation's, and may not hold in real contacts. The 25 electron barriers that were calculated at 0.6 eV or less, with 1.5 eV or more for holes, were 0.5 eV too low on average. About a fifth of the library was added after this comparison: most of its magnets, ordered alloys and semimetals, every crystal of over 24 atoms, and those with Pr, Nd or a noble gas. Eleven electron barriers with those metals, seven of them Cr's, were then 0.77 eV off, or 0.43 without Cr on BN, which was 2.2 eV too low. Three more were stopped unfinished.", "properties": {"electron barrier": {"bar": "missed, with an error in a change of substrate of 0.63 eV, against a bar of 0.40 and 1.31 for predicting no change", "least_change_taken_as_resolved": "0.65 eV"}, "hole barrier": {"bar": "missed, with an error in a change of substrate of 0.80 eV, against a bar of 0.40 and 1.71 for predicting no change", "least_change_taken_as_resolved": "0.8 eV"}}, "failed": {"a barrier's change between two metals on one substrate": "an error of 0.44 eV, against a bar of 0.40 and 0.38 for predicting no change", "work of separation": "an error in a change of 1.04 J/m², against a bar of 0.45 and 0.54 for predicting no change"}}, "known_limit": "Against measurements of liquid metals on crystals with a gap, this method's works of separation did worse than predicting no change. They are those of ideal, clean faces, and can be many times the measured ones, above all on diamond, SiC and nitrides. Our DFT code often warns that a k-mesh, which is shifted off Γ, lacks the crystal's symmetry. For 107 bulk crystals with that warning, the HSE06 gaps were within 0.1 eV of VASP's. Its effect on the slabs is untested.", "warnings": ["Spin–orbit coupling may close or invert As₂Te₃'s gap, which these edges don't allow for, so they may be out by a few tenths of an eV.", "r²SCAN makes chromium's moments several times too large, and its real order is a spin-density wave, so these values needn't be real chromium's.", "Chromium's calculated lattice constant is 2.3% over the measured one, so the strains aren't real chromium's.", "Nothing tests how far the two crystals would react in time, or whether this interface could be grown. Other faces, endings or oxygen contents can give very different values."], "caution": "Some of these results are doubtful; see the notes after them.", "substrate": {"formula": "As2Te3", "space_group": "C2/m", "lattice_lengths_A": [14.653, 4.022, 10.022], "face": "(001)", "cells_in_the_ending": 1, "outer_planes_before_relaxing": "As, Te at 1.0 Å, Te at 1.5 Å, As at 3.0 Å", "on_the_relaxed_bare_face": "each element's outermost atom lies at a depth of 0.0 Å for As and 0.8 Å for Te", "hse06_gap_eV": 0.67, "r2scan_rvv10_gap_without_spin_orbit_coupling_eV": 0.57, "spin_orbit_coupling_included": true, "bare_ionisation_energy_eV": 4.89, "bare_electron_affinity_eV": 4.23}, "film": {"formula": "Cr", "space_group": "Im-3m", "lattice_lengths_A": [2.951, 2.951, 2.951], "face": "(110)", "cells_in_the_ending": 1, "outer_planes_before_relaxing": "Cr₂, Cr₂ at 2.1 Å", "space_group_note": "The group is that without the spins. The cell was relaxed in a magnetic order of lower symmetry.", "note": "The lattice lengths are the unstrained crystal's, and the bare levels the strained film's.", "bare_work_function_eV": 4.98}, "fit": "5 cells of Cr(110) on 2 of As₂Te₃(001), with [1-10] along [010], in 58.9 Å² and 120 atoms; the film is strained by −0.7% and −3.6% in the plane and +2.4% along its normal", "values": {"electron_barrier_eV": -0.11, "hole_barrier_eV": 0.77, "work_of_separation_J_per_m2": 2.39, "shortest_distance_across_A": 2.51, "interface_dipole_eV": 0.87}, "standard_errors": {"electron_barrier_eV": 0.2, "hole_barrier_eV": 0.2, "interface_dipole_eV": 0.2}, "definitions": {"electron_barrier_eV": "The substrate's conduction edge less the Fermi level.", "hole_barrier_eV": "The Fermi level less the substrate's valence edge.", "work_of_separation_J_per_m2": "The energy to part the interface into two relaxed slabs, with the film still strained.", "shortest_distance_across_A": "The shortest distance between an atom of the substrate and one of the film.", "interface_dipole_eV": "How far joining raises the film's levels against the substrate's, from where a common vacuum level puts them.", "standard_errors": "Rough allowances for tied endings, a field in a slab, charge in r²SCAN's bands or a semimetal's gap on the k-mesh. They aren't statistical, and leave out the method's own error."}, "search": ["the learned potential PET-MAD, with D3's dispersion, relaxed 32 placings, and has a work of separation of 3.36 J/m² for this one", "As₂Te₃ ends, before relaxing and in one cell of its face, in As, Te at 1.0 Å, Te at 1.5 Å, As at 3.0 Å", "Cr ends, before relaxing and in one cell of its face, in Cr₂, Cr₂ at 2.1 Å", "the potential has no spin, and was given V in place of Cr", "in the search, magnetic Cr kept its bulk's structure throughout"], "other_endings": [], "bonding": "shortest distance across 2.51 Å (Cr–As, the film's atom first); contacts within 1.17 times their covalent radii and 0.7 Å of both atoms' shortest: Cr–As 10.2 per nm² at 2.51–2.84 Å, Cr–Te 20.4 per nm² at 2.66–2.98 Å", "magnetism": ["bulk Cr is antiferromagnetic, with 2.7 µB on Cr, which came lowest from 3 collinear starts in VASP's r²SCAN before it was relaxed, by 293 meV for each magnetic atom; longer and non-collinear orders weren't tried, and the real crystal's may differ", "in our DFT code's spheres, which differ from VASP's, its magnetic atoms nearest the interface have 2.4 to 2.6 µB on Cr, against 2.8 µB on Cr at the bare face; inside the slab they have 2.3 to 2.4 µB on Cr", "Cr's cells are counted as magnetic ones, and its slab's moments needn't cancel", "with spins started as in the bulk, the joined cell has 0.0 µB, and its parts 0.0"], "moments_of_the_structures_atoms_bohr_magnetons": [-0.0, -0.0, 0.0, 0.0, -0.0, -0.0, -0.0, 0.0, -0.0, -0.0, -0.0, 0.0, -0.0, -0.0, 0.0, 0.0, 0.0, 0.0, 0.0, 0.0, -0.0, 0.0, -0.0, 0.0, 0.01, -0.0, 0.01, -0.06, 0.02, 0.0, 0.0, 0.0, -0.0, 0.0, 0.0, 0.0, 0.0, -0.0, 0.0, 0.0, 0.0, -0.0, 0.0, 0.0, -0.0, -0.0, -0.0, -0.0, -0.0, -0.0, 0.0, -0.0, 0.0, -0.0, -0.01, 0.0, -0.01, 0.06, -0.02, -0.0, 2.85, -2.85, 2.41, -2.41, 2.35, -2.35, 2.32, -2.3, 2.3, -2.28, 2.56, -2.42, 2.86, -2.85, 2.41, -2.41, 2.35, -2.35, 2.3, -2.31, 2.24, -2.31, 2.39, -2.52, 2.85, -2.85, 2.41, -2.41, 2.34, -2.35, 2.3, -2.32, 2.24, -2.3, 2.51, -2.56, 2.85, -2.86, 2.41, -2.41, 2.35, -2.35, 2.3, -2.3, 2.28, -2.24, 2.42, -2.39, 2.85, -2.85, 2.41, -2.41, 2.35, -2.34, 2.31, -2.3, 2.31, -2.24, 2.52, -2.51], "structure": {"cell_A": [[4.022, 0.0, 0.0], [0.0, 14.653, 0.0], [0.0, 0.0, 56.0]], "symbols": "As Te Te As Te Te As Te Te As As Te Te As Te Te As Te Te As As Te Te As Te Te As Te Te As As Te Te As Te Te As Te Te As As Te Te As Te Te As Te Te As As Te Te As Te Te As Te Te As Cr Cr Cr Cr Cr Cr Cr Cr Cr Cr Cr Cr Cr Cr Cr Cr Cr Cr Cr Cr Cr Cr Cr Cr Cr Cr Cr Cr Cr Cr Cr Cr Cr Cr Cr Cr Cr Cr Cr Cr Cr Cr Cr Cr Cr Cr Cr Cr Cr Cr Cr Cr Cr Cr Cr Cr Cr Cr Cr Cr", "substrate_atoms": 60, "positions_from_the_learned_potential_A": [[2.03, 6.98, 7.58], [0.0, 2.1, 8.42], [0.01, 5.91, 9.01], [2.01, 1.3, 10.39], [2.01, 3.81, 11.49], [4.02, 0.3, 12.14], [4.02, 2.82, 13.24], [4.02, 5.44, 14.7], [2.01, 1.92, 15.17], [2.01, 4.35, 16.2], [4.02, 0.54, 17.45], [4.02, 2.98, 18.48], [0.0, 6.78, 18.95], [2.01, 2.07, 20.41], [2.01, 4.61, 21.49], [4.02, 1.1, 22.14], [4.02, 3.63, 23.23], [4.02, 6.25, 24.69], [2.01, 2.73, 25.16], [2.01, 5.16, 26.19], [4.02, 1.35, 27.44], [4.02, 3.79, 28.47], [2.01, 0.26, 28.94], [2.01, 2.88, 30.4], [1.94, 5.42, 31.66], [0.03, 1.92, 32.17], [3.96, 4.38, 33.24], [1.03, 7.97, 35.45], [1.87, 3.44, 35.52], [2.96, 6.05, 35.65], [0.01, 14.3, 7.58], [2.01, 9.43, 8.42], [2.02, 13.23, 9.01], [4.02, 8.63, 10.39], [0.0, 11.13, 11.49], [2.01, 7.62, 12.14], [2.01, 10.15, 13.24], [2.01, 12.77, 14.7], [4.02, 9.25, 15.17], [0.0, 11.68, 16.2], [2.01, 7.87, 17.45], [2.01, 10.3, 18.48], [2.01, 14.11, 18.95], [0.0, 9.4, 20.41], [4.02, 11.93, 21.49], [2.01, 8.43, 22.14], [2.01, 10.96, 23.23], [2.01, 13.58, 24.69], [4.02, 10.06, 25.16], [0.0, 12.49, 26.19], [2.01, 8.68, 27.44], [2.01, 11.11, 28.47], [0.0, 7.59, 28.94], [0.0, 10.21, 30.4], [3.94, 12.74, 31.67], [2.03, 9.25, 32.17], [1.93, 11.7, 33.23], [3.02, 0.63, 35.46], [3.87, 10.76, 35.52], [0.95, 13.37, 35.65], [2.46, 3.38, 48.42], [0.45, 4.85, 48.42], [0.45, 3.38, 46.29], [2.46, 4.85, 46.29], [2.46, 3.38, 44.15], [0.45, 4.85, 44.15], [0.45, 3.38, 42.02], [2.46, 4.85, 42.02], [2.46, 3.38, 39.88], [0.45, 4.85, 39.88], [0.45, 3.38, 37.74], [2.46, 4.85, 37.74], [2.46, 6.31, 48.42], [0.45, 7.78, 48.42], [0.45, 6.31, 46.29], [2.46, 7.78, 46.29], [2.46, 6.31, 44.15], [0.45, 7.78, 44.15], [0.45, 6.31, 42.02], [2.46, 7.78, 42.02], [2.46, 6.31, 39.88], [0.45, 7.78, 39.88], [0.45, 6.31, 37.74], [2.46, 7.78, 37.74], [2.46, 9.24, 48.42], [0.45, 10.71, 48.42], [0.45, 9.24, 46.29], [2.46, 10.71, 46.29], [2.46, 9.24, 44.15], [0.45, 10.71, 44.15], [0.45, 9.24, 42.02], [2.46, 10.71, 42.02], [2.46, 9.24, 39.88], [0.45, 10.71, 39.88], [0.45, 9.24, 37.74], [2.46, 10.71, 37.74], [2.46, 12.17, 48.42], [0.45, 13.64, 48.42], [0.45, 12.17, 46.29], [2.46, 13.64, 46.29], [2.46, 12.17, 44.15], [0.45, 13.64, 44.15], [0.45, 12.17, 42.02], [2.46, 13.64, 42.02], [2.46, 12.17, 39.88], [0.45, 13.64, 39.88], [0.45, 12.17, 37.74], [2.46, 13.64, 37.74], [2.46, 0.45, 48.42], [0.45, 1.92, 48.42], [0.45, 0.45, 46.29], [2.46, 1.92, 46.29], [2.46, 0.45, 44.15], [0.45, 1.92, 44.15], [0.45, 0.45, 42.02], [2.46, 1.92, 42.02], [2.46, 0.45, 39.88], [0.45, 1.92, 39.88], [0.45, 0.45, 37.74], [2.46, 1.92, 37.74]], "relaxed_positions_A": [[2.03, 6.98, 7.58], [0.0, 2.1, 8.42], [0.01, 5.91, 9.01], [2.01, 1.3, 10.39], [2.01, 3.81, 11.49], [4.02, 0.3, 12.14], [4.02, 2.82, 13.24], [4.02, 5.44, 14.7], [2.01, 1.92, 15.17], [2.01, 4.35, 16.2], [4.02, 0.54, 17.45], [4.02, 2.98, 18.48], [0.0, 6.78, 18.95], [2.01, 2.07, 20.41], [2.01, 4.61, 21.49], [4.02, 1.1, 22.14], [4.02, 3.63, 23.23], [4.02, 6.25, 24.69], [2.01, 2.73, 25.16], [2.01, 5.16, 26.19], [4.02, 1.35, 27.44], [4.02, 3.79, 28.47], [2.01, 0.26, 28.94], [2.01, 2.88, 30.4], [1.9, 5.45, 31.63], [0.02, 1.92, 32.12], [3.97, 4.41, 33.24], [1.27, 8.0, 35.43], [1.76, 3.46, 35.53], [3.11, 6.04, 35.66], [0.01, 14.3, 7.58], [2.01, 9.43, 8.42], [2.02, 13.23, 9.01], [4.02, 8.63, 10.39], [0.0, 11.13, 11.49], [2.01, 7.62, 12.14], [2.01, 10.15, 13.24], [2.01, 12.77, 14.7], [4.02, 9.25, 15.17], [0.0, 11.68, 16.2], [2.01, 7.87, 17.45], [2.01, 10.3, 18.48], [2.01, 14.11, 18.95], [0.0, 9.4, 20.41], [4.02, 11.93, 21.49], [2.01, 8.43, 22.14], [2.01, 10.96, 23.23], [2.01, 13.58, 24.69], [4.02, 10.06, 25.16], [0.0, 12.49, 26.19], [2.01, 8.68, 27.44], [2.01, 11.11, 28.47], [0.0, 7.59, 28.94], [0.0, 10.21, 30.4], [3.9, 12.78, 31.64], [2.03, 9.24, 32.12], [1.95, 11.74, 33.24], [3.27, 0.67, 35.43], [3.76, 10.78, 35.53], [1.1, 13.36, 35.66], [2.45, 3.38, 48.36], [0.44, 4.84, 48.36], [0.44, 3.38, 46.22], [2.45, 4.84, 46.22], [2.45, 3.38, 44.09], [0.44, 4.84, 44.09], [0.44, 3.38, 41.99], [2.45, 4.84, 41.99], [2.45, 3.37, 39.89], [0.43, 4.85, 39.88], [0.41, 3.38, 37.83], [2.44, 4.82, 37.8], [2.45, 6.31, 48.36], [0.44, 7.77, 48.36], [0.44, 6.31, 46.22], [2.45, 7.77, 46.22], [2.45, 6.31, 44.09], [0.44, 7.77, 44.09], [0.44, 6.31, 41.98], [2.45, 7.77, 41.99], [2.45, 6.3, 39.88], [0.44, 7.77, 39.89], [0.45, 6.32, 37.75], [2.47, 7.76, 37.83], [2.45, 9.24, 48.36], [0.44, 10.7, 48.36], [0.44, 9.24, 46.22], [2.45, 10.7, 46.22], [2.45, 9.24, 44.09], [0.44, 10.7, 44.09], [0.44, 9.24, 41.99], [2.45, 10.7, 41.99], [2.45, 9.24, 39.88], [0.44, 10.7, 39.89], [0.44, 9.22, 37.76], [2.42, 10.71, 37.83], [2.45, 12.17, 48.36], [0.44, 13.63, 48.36], [0.44, 12.17, 46.22], [2.45, 13.63, 46.22], [2.45, 12.17, 44.09], [0.44, 13.63, 44.09], [0.44, 12.17, 41.99], [2.45, 13.64, 41.98], [2.45, 12.17, 39.88], [0.44, 13.63, 39.88], [0.43, 12.15, 37.8], [2.46, 13.64, 37.75], [2.45, 0.45, 48.36], [0.44, 1.91, 48.36], [0.44, 0.45, 46.22], [2.45, 1.91, 46.22], [2.45, 0.45, 44.09], [0.44, 1.91, 44.09], [0.44, 0.44, 41.99], [2.45, 1.91, 41.99], [2.45, 0.45, 39.89], [0.44, 1.91, 39.88], [0.46, 0.43, 37.83], [2.45, 1.89, 37.76]], "largest_force_eV_per_A": 0.059}, "notes_on_the_results": {"warnings": ["The Fermi level has reached r²SCAN's own conduction band, whose carriers hold it back, so the barriers are less sure. The edges are read just behind the relaxed atoms.", "A negative barrier's size isn't reliable, since the edges were corrected after the charge had settled, and the k-mesh misses the band's extremum. It means that there is little or no barrier, and that the other is about the gap.", "The joined cell has rearranged, moving an atom of Te in As₂Te₃ by 1.7 Å, and another search could end elsewhere."]}, "run_times": ["structure search with the learned potential PET-MAD and D3 (120 atoms): 170 s on 16 vCPUs (Intel Xeon).", "r²SCAN+rVV10 potentials and edges of a bulk crystal in our DFT code (10 atoms): 6 s on 16 vCPUs (AMD EPYC).", "HSE06 band edges of a bulk crystal in our DFT code (10 atoms): 19 s on 16 vCPUs (AMD EPYC).", "r²SCAN+rVV10 relaxation of a slab in our DFT code, 3 runs (60 to 120 atoms): 101 to 1,623 s each on 16 vCPUs (AMD EPYC, Intel Xeon).", "r²SCAN+rVV10 single point of a slab in our DFT code (120 atoms): 407 s on 60 vCPUs (AMD EPYC).", "r²SCAN+rVV10 single point of a slab in our DFT code, 2 runs (60 atoms): 30 to 70 s each on 16 vCPUs (AMD EPYC)."]}